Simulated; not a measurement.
{"formula": "Na3PbF7", "space_group": "Cm", "property": "relaxed structure and formation energy", "method": {"name": "r²SCAN", "program": "dft", "known_error": "On oxides and halides in our tests, it missed measured formation enthalpies by 0.07 eV per atom and volumes by 1% on average. Its competing phases and elements may have used any of our builds. Put on one zero, their energies agreed within 0.13 meV per atom in nine of ten, but about one magnetic run in fifty ended in another state."}, "notes": ["The values with spin–orbit coupling rest on a further run, with no atom moved. All the others leave it out. In our tests on four compounds of Pb, formation energies lay 0.12 eV per atom below measured enthalpies on average without the coupling, and 0.03 below with it.", "The hull is built from a list of measured and predicted phases of these elements, in the same method. Most of those were relaxed by a learned potential and then loosely by DFT, which in a few left the potential's cell as it was.", "Without spin–orbit coupling, which lowers free atoms of Tl, Pb, Bi and Po, the cohesive energy is too high.", "A label such as Na1 counts that element's sites, in the structure's order.", "The formation energy is relative to bcc Na, fcc Pb and F₂ molecules.", "Our list of phases has no other structure of this formula, so none was compared.", "The gap of a halide in r²SCAN is typically 25 to 35% too narrow, by our tests."], "structure": {"cell": {"a": 7.723, "b": 7.667, "c": 6.331, "beta": 124.54}, "sites": [["Na", "2a", 0, 0, 0], ["Na", "4b", 0.016, 0.2702, 0.5504], ["Pb", "2a", 0.4622, 0, 0.0109], ["F", "2a", 0.1238, 0, 0.7481], ["F", "2a", 0.3557, 0, 0.2597], ["F", "2a", 0.6621, 0, 0.8785], ["F", "4b", 0.1596, 0.3119, 0.2881], ["F", "4b", 0.3783, 0.2347, 0.7957]], "relaxed_in": "r²SCAN", "before_relaxation": {"source": "a calculated one from the Alexandria database", "space_group": "Cm", "cell": {"a": 7.805, "b": 7.95, "c": 6.389, "beta": 124.2}, "sites": [["Na", "2a", 0, 0, 0], ["Na", "4b", 0.0222, 0.2702, 0.5625], ["Pb", "2a", 0.4695, 0, 0.025], ["F", "2a", 0.1311, 0, 0.7517], ["F", "2a", 0.3545, 0, 0.2674], ["F", "2a", 0.6624, 0, 0.8806], ["F", "4b", 0.1695, 0.319, 0.3079], ["F", "4b", 0.3881, 0.2347, 0.8179]]}}, "values": {"formation_energy_eV_per_atom": -2.642, "energy_above_hull_meV_per_atom": 3, "cohesive_energy_eV_per_atom": 3.75, "band_gap_eV": 3.61, "gap_is_direct": false, "least_direct_gap_eV": 3.7, "density_g_per_cm3": 4.4, "volume_Å3_per_atom": 14.03, "magnetic_order": "none", "formation_energy_with_spin_orbit_eV_per_atom": -2.616, "band_gap_with_spin_orbit_eV": 3.64, "least_direct_gap_with_spin_orbit_eV": 3.73, "dimensions_of_bonding": 3, "is_polar": true, "nearest_neighbours_Å": {"Pb–F": 2.11, "Na–F": 2.26}, "neighbours": {"Na1": "7 F (5 at 2.26 to 2.31 and 2 at 2.83 Å)", "Na2": "7 F at 2.32 to 2.49 Å", "Pb": "7 F at 2.11 to 2.16 Å", "F1, F2, F3 and F5": "1 Pb at 2.12 to 2.16 Å and 3 Na at 2.26 to 2.46 Å", "F4": "1 Pb at 2.11 Å and 3 Na (1 at 2.36, 1 at 2.49 and 1 at 2.83 Å)"}, "shortest_distances_of_other_pairs_Å": {"Na–Na": 3.52, "Na–Pb": 3.53}, "lowest_mixture_of_other_formulas": [{"formula": "Na2PbF6", "space_group": "P4_2/mnm", "share_of_atoms": 0.818, "formation_energy_eV_per_atom": -2.577, "structure_is_by_analogy": true}, {"formula": "NaF", "space_group": "Fm-3m", "share_of_atoms": 0.182, "formation_energy_eV_per_atom": -2.951, "structure_is_from": "the Materials Project"}], "energy_above_that_mixture_meV_per_atom": 3}, "notes_on_the_results": {"notes": ["DFT reaches this structure both by itself and after a learned potential has taken the relaxation's first steps. No distortion of lower symmetry was looked for, except any that an order of spins or orbitals brings, so the crystal may be unstable against one.", "Through its 7 F, each Na shares edges with 6 Na and 3 Pb, and corners with 2 Na and 1 Pb. Through its 7 F, Pb shares edges with 9 Na, and corners with 3 Na.", "The relaxed crystal is itself among the listed phases, one from Alexandria.", "No moments survive from a start with parallel spins.", "The band gap is indirect, from the zone-boundary point k = (0, 0, 0.5) to Γ. The least direct gap lies at Γ. Here k is in the reciprocal axes of the conventional cell."]}, "run_times": {"relaxation_and_ground_state": ["The learned potential PET-MAD, first guess at the structure, which DFT may not use (11 atoms): 15 s on 4 vCPUs (AMD EPYC).", "r²SCAN single point, 4 runs (11 atoms): from 6 s (60 k-points, spin-polarised) to 12 s (245 k-points) on 4 vCPUs (AMD EPYC), summing to 31 s.", "r²SCAN relaxation, 2 runs (11 atoms): 6 s (36 k-points, 5 steps) and 10 s (60 k-points, 7 steps) on 4 vCPUs (AMD EPYC).", "r²SCAN single point with band energies (11 atoms, 60 k-points, bands at 130 k-points): 7 s on 16 vCPUs (AMD EPYC).", "r²SCAN single point with band energies (11 atoms, 60 k-points, bands at 32 k-points): 7 s on 4 vCPUs (AMD EPYC).", "r²SCAN+SOC single point with band energies (11 atoms, 36 k-points, bands at 12 k-points): 7 s on 16 vCPUs (AMD EPYC).", "Together these used 8.3 vCPU-minutes."]}}